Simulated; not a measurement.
{"subject": "Segregation of Ti in place of Sc to the coincidence interface of Al3Sc(111) with Si-terminated 3C-SiC(111)", "series": ["Guests in place of Sc at the coincidence interface of Al3Sc(111) with Si-terminated 3C-SiC(111), in which the guest changes", "Ti in place of Sc at the interfaces of Al3Sc (L12), in which the other material or the faces that meet changes"], "method": "Plane-wave PAW r²SCAN, at a cutoff of 390 eV, with no spin–orbit coupling, zero-point energy or entropy. The periodic cell has 200 sites and one guest for every 1.16 nm² of the interface, 11.6 Å from its images. Its size is fixed, and its second interface, whose atoms are held, is 14.0 Å away across the Al3Sc. The learned potential PET-MAD proposed forms at the interface from 32 starts. r²SCAN relaxed 4 of those forms, mostly the likeliest to be lowest. The perfect crystal, in a cell of 108 sites, was searched likewise. Throughout, the perfect crystal included, the guest replaces one Sc atom. It may prefer another sort of site, which isn't compared here. A guest beside a vacancy wasn't tried, and a large one may lie lower there. Nor was it tried on the sites of the SiC or inside that, where it may lie lower. Relaxations ran to 0.015 eV/Å, looser than the program's default, on 4 k-points with a Gaussian smearing of 0.25 eV. Each energy is a single point on 20 k-points, at a smearing of 0.15 eV, with a search for lower electronic states, extrapolated to no smearing. In those the program solves a few k-points and interpolates to the rest, which isn't its default, and the search's trials take a coarser mesh. The other cells' meshes are about as dense. The other methods are such single points on r²SCAN's lowest structures, scaled to their own volume of Al3Sc: PBEsol (390 eV, lengths × 0.9961) and RPBE (390 eV, lengths × 1.0128). Neighbours are an element's atoms up to 1.25 times as far as its nearest. A segregation energy is a form's energy less that of the guest's lowest form in the perfect crystal, so a negative one means that the interface binds it. Whether the guest would dissolve or precipitate isn't tested.", "known_errors": "In our tests on 6 cases at interfaces, twice the area moved the lowest segregation energy by 0.04 eV on average (8% of the mean size, and at most 0.11 eV), and the change in the work of separation by 0.07 eV on average (8% of the mean size, and at most 0.18 eV). Harder searches on other potentials found a form over 0.05 eV lower, in the bulk or at the interface, in none of 20 random cases, and on the faces in 4 of 20. None of those tests had a compound wire or SiO2. ", "lab_check": "Too few measurements could be compared to pass or fail our segregation energies at interfaces. Against the only one, a loosely measured enthalpy at Al's interface with Al₂O₃, r²SCAN bound the guest too weakly, by 57% of the measured size.", "clean_interface": {"method": "r²SCAN", "surface_cells_of_wire_and_partner": [4, 13], "angle_between_their_shortest_lattice_vectors_deg": 13.9, "wire_strain_percent": 0, "partner_principal_strains_percent": [4.1, 4.1], "wire_thickness_A": 14.0, "partner_thickness_A": 10.4, "wire_atoms_in_a_full_layer": 16, "wire_atoms_added_at_the_interface": 0, "wires_outer_layers": [{"atoms": 16, "spacing_from_the_partners_first_layer_A": 2.46}], "pairs_across_the_interface": {"Al-C": {"shortest_A": 3.12}, "Al-Si": {"shortest_A": 2.53, "within_2.78_A": {"pairs_per_nm2": 7.8, "mean_A": 2.61}}, "Sc-C": {"shortest_A": 3.06}, "Sc-Si": {"shortest_A": 2.69, "within_3.37_A": {"pairs_per_nm2": 6.1, "mean_A": 2.88}}}, "work_of_separation_J_m2": 2.43, "work_of_parting_one_layer_within_the_wire_J_m2": 2.27, "found_by": "learned potentials' searches over translations and the number of the wire's formula units, with the lowest forms relaxed in r²SCAN. The orientation and termination were chosen, and the interface was kept sharp."}, "in_the_perfect_crystal": [{"form": "in place of Sc", "r²SCAN": {"site_without_the_guest": {"neighbours": "12 Al at a mean 2.89 Å", "Voronoi_volume_A3": 17.1}, "guest_to_neighbours_A": {"Al": [2.85, 2.85, 2.85, 2.85, 2.85, 2.85, 2.85, 2.85, 2.85, 2.85, 2.85, 2.85]}, "guest_Voronoi_volume_A3": 16.4, "largest_move_of_the_host_A": 0.04, "guest_Bader_charge_e": 0.94, "guest_Hirshfeld_moment_muB": 0.0}, "PBEsol": {"guest_Hirshfeld_moment_muB": 0.0}, "RPBE": {"guest_Hirshfeld_moment_muB": 0.0}}], "at_the_interface": [{"form": "in place of Sc, 1.5 Å from the plane (the tightest site)", "such_places_per_nm2": 0.86, "r²SCAN": {"site_without_the_guest": {"neighbours": "1 Si at a mean 2.69 Å and 9 Al at a mean 2.83 Å", "Voronoi_volume_A3": 17.0}, "guest_to_neighbours_A": {"Al": [2.67, 2.67, 2.67, 2.76, 2.76, 2.76, 2.85, 2.85, 2.85], "Si": [2.67]}, "guest_Voronoi_volume_A3": 15.8, "largest_move_of_the_host_A": 0.11, "guest_Bader_charge_e": 0.91, "guest_Hirshfeld_moment_muB": 0.0, "segregation_energy_eV": -0.8}, "PBEsol": {"guest_Hirshfeld_moment_muB": 0.0}, "RPBE": {"guest_Hirshfeld_moment_muB": 0.0}}, {"form": "in place of Sc, 3.6 Å from the plane", "such_places_per_nm2": 0.86, "r²SCAN": {"site_without_the_guest": {"neighbours": "12 Al at a mean 2.90 Å", "Voronoi_volume_A3": 17.2}, "guest_to_neighbours_A": {"Al": [2.82, 2.82, 2.82, 2.83, 2.84, 2.84, 2.88, 2.88, 2.88, 2.88, 2.88, 2.88]}, "guest_Voronoi_volume_A3": 16.4, "largest_move_of_the_host_A": 0.06, "guest_Bader_charge_e": 0.93, "guest_Hirshfeld_moment_muB": 0.0, "segregation_energy_eV": -0.1}}, {"form": "in place of Sc, 3.6 Å from the plane", "such_places_per_nm2": 2.59, "r²SCAN": {"site_without_the_guest": {"neighbours": "12 Al at a mean 2.90 Å", "Voronoi_volume_A3": 17.3}, "guest_to_neighbours_A": {"Al": [2.8, 2.81, 2.82, 2.83, 2.84, 2.85, 2.85, 2.86, 2.89, 2.89, 2.91, 2.94]}, "guest_Voronoi_volume_A3": 16.5, "largest_move_of_the_host_A": 0.09, "guest_Bader_charge_e": 0.94, "guest_Hirshfeld_moment_muB": 0.0, "segregation_energy_eV": -0.06}}, {"form": "in place of Sc, 1.2 Å from the plane (the roomiest site)", "such_places_per_nm2": 2.59, "r²SCAN": {"site_without_the_guest": {"neighbours": "9 Al at a mean 2.91 Å, 3 Si at a mean 3.14 Å and 1 C at a mean 3.06 Å", "Voronoi_volume_A3": 17.9}, "guest_to_neighbours_A": {"Al": [2.75, 2.75, 2.75, 2.76, 2.77, 2.84, 2.87, 2.9, 2.94], "Si": [2.99, 3.05], "C": [3.37, 4.02, 4.09]}, "guest_Voronoi_volume_A3": 17.1, "largest_move_of_the_host_A": 0.13, "guest_Bader_charge_e": 0.94, "guest_Hirshfeld_moment_muB": 0.0, "segregation_energy_eV": 0.1}}], "lowest_form": {"segregation_energy_eV": {"r²SCAN": -0.8, "PBEsol": -0.79, "RPBE": -0.73}, "agreement": "The methods agree on the sign. In r²SCAN, PBEsol and RPBE the interface binds the guest. They span 0.07 eV, or 9% of the largest."}, "cohesion": {"method": "The cell is parted between its two materials by 13 Å of vacuum, with a dipole correction, and relaxed. The change in the work of separation is the guest's energy on the faces less that in its lowest form at the interface (Rice and Wang's measure), so a positive one strengthens it and a negative one embrittles it. This is ideal brittle parting, with no plasticity, and it matters only as far as the guest gathers there. r²SCAN relaxed 4 of the potential's forms on the faces. The two materials stay joined at the cell's second interface.", "lab_check": "This sort missed its lab check, of the sign of a guest's effect on adhesion. With the guest in the lowest form that counted on either face, r²SCAN (in some cases r²SCAN+rVV10) had the right sign in 12 of 13 cases where it lowers a measured adhesion, and in 6 of 11 where it raises one (3 of 11 before we found values on oxides' faces unsound, and stopped counting them). With the guest kept on the wire's face those were 9 of 13 and 9 of 11. Most of the measurements are loose, and a bare face can be far more reactive than a real one.", "doubts": ["Some of these results are doubtful; see the notes after them."], "with_the_guest_on_the_face_of_the_wire": {"form": "in place of Sc, 0.4 Å beneath the outermost plane of the face of Al3Sc, though open to the vacuum", "r²SCAN": {"site_without_the_guest": {"neighbours": "9 Al at a mean 2.88 Å"}, "guest_to_neighbours_A": {"Al": [2.69, 2.69, 2.69, 2.84, 2.85, 2.85, 2.85, 2.85, 2.85]}, "largest_move_of_the_host_A": 0.08, "guest_Bader_charge_e": 0.94, "guest_Hirshfeld_moment_muB": 0.0, "change_in_work_function_eV": 0.0, "segregation_energy_eV": -0.23}, "PBEsol": {"guest_Hirshfeld_moment_muB": 0.0}, "RPBE": {"guest_Hirshfeld_moment_muB": 0.0}, "change_in_work_of_separation_eV_per_guest": {"r²SCAN": 0.57, "PBEsol": 0.58, "RPBE": 0.55}, "at_this_coverage": {"r²SCAN": {"J_m2": 0.08, "percent_of_the_clean_work": 3.2}}, "agreement": "The methods agree on the sign. In r²SCAN, PBEsol and RPBE it raises the work of separation of the interface. They span 0.03 eV, or 5% of the largest."}, "with_the_guest_on_the_face_of_the_other_material": {"form": "1.7 Å beyond the outermost plane of the face of SiC, with one Sc site left empty on the other face", "r²SCAN": {"site_without_the_guest": {"neighbours": "9 Al at a mean 2.88 Å"}, "guest_to_neighbours_A": {"C": [2.29], "Si": [2.46, 2.5, 2.5]}, "largest_move_of_the_host_A": 0.16, "guest_Bader_charge_e": 1.12, "guest_Hirshfeld_moment_muB": 0.9, "change_in_work_function_eV": -1.03, "segregation_energy_eV": 1.92}, "PBEsol": {"guest_Hirshfeld_moment_muB": 0.8}, "RPBE": {"guest_Hirshfeld_moment_muB": 0.88}, "change_in_work_of_separation_eV_per_guest": {"r²SCAN": 2.72, "PBEsol": 2.51, "RPBE": 2.4}, "at_this_coverage": {"r²SCAN": {"J_m2": 0.38, "percent_of_the_clean_work": 15.5}}, "agreement": "The methods agree on the sign. In r²SCAN, PBEsol and RPBE it raises the work of this parting, which isn't the easiest. They span 0.32 eV, or 12% of the largest."}, "notes_on_the_results": {"doubts": ["In r²SCAN, PBEsol and RPBE, on the faces, the cell without the guest is magnetic, and the guest can change its moments.", "The clean Al3Sc parts more easily within itself, so this isn't where the joint would break, and its own atoms may also gain by staying on the other face."]}}, "structure": {"about": "The lowest form at the interface, relaxed in r²SCAN, in Å, from the guest outwards. The interface is normal to z.", "cell": [[11.558, 0.0, 0.0], [-5.779, 10.01, 0.0], [-5.779, 3.337, 24.418]], "atoms": "Ti 0.00 0.00 0.00; Al -1.42 -0.87 -2.08; Al -0.04 1.66 -2.08; Al 1.46 -0.80 -2.08; Si 0.00 0.00 2.67; Al 1.24 2.44 0.33; Al -2.74 -0.14 0.33; Al 1.49 -2.30 0.33; Al 2.82 0.14 0.39; Al -1.53 2.37 0.39; Al -1.29 -2.51 0.38; Sc -2.91 1.61 -2.05; Sc 2.85 1.71 -2.05; Sc 0.06 -3.33 -2.05; C -1.78 0.53 3.44; C 0.43 -1.80 3.44; C 1.35 1.28 3.44; Si -0.92 -3.05 2.82; Si -2.18 2.32 2.82; Si 3.11 0.73 2.82; Si -3.12 -0.72 2.81; Si 0.94 3.07 2.81; Si 2.19 -2.35 2.81; Al 1.44 0.84 -4.44; Al -1.45 0.83 -4.44; Al 0.01 -1.67 -4.44; Al 1.40 4.16 -1.98; Al -4.31 -0.87 -1.98; Al 2.91 -3.30 -1.98; Al -2.86 -3.38 -1.96; Al -1.49 4.17 -1.96; Al 4.36 -0.79 -1.96; Al -0.12 4.98 0.34; Al 4.38 -2.39 0.34; Al -4.26 -2.60 0.34; Al -4.36 2.50 0.35; C -2.68 -2.51 3.45; C -0.83 3.58 3.45; C 3.52 -1.07 3.45; Sc -2.89 -1.69 -4.36; Sc 2.91 -1.66 -4.36; Sc -0.02 3.35 -4.36; Si -1.77 0.51 5.32; Si 0.45 -1.79 5.32; Si 1.33 1.28 5.32; Sc 2.81 4.89 0.44; Sc -5.65 -0.01 0.44; Sc 2.83 -4.89 0.43; C -3.99 2.83 3.44; C -4.94 -0.26 3.37; C 2.69 -4.15 3.37; C 2.25 4.41 3.37; Si -4.00 -3.76 2.80; Si -1.25 5.35 2.80; Si 5.26 -1.59 2.80; C -1.32 -1.28 5.94; C -0.44 1.79 5.94; C 1.77 -0.51 5.94; Al -4.34 0.83 -4.39; Al 2.88 3.34 -4.39; Al 1.45 -4.17 -4.39; Si -5.33 1.57 2.81; Al -2.90 3.34 -4.40; Al -1.44 -4.18 -4.40; Al 4.34 0.85 -4.40; Al -4.33 4.17 -1.98; Al -5.78 1.66 -1.98; Si -2.67 -2.54 5.33; Si -0.86 3.58 5.33; Si 3.54 -1.04 5.33; Sc 0.00 0.00 -6.81; Sc 5.78 -3.34 -2.04; C -3.57 1.02 5.92; C 0.91 -3.60 5.92; C 2.67 2.59 5.92; Si -4.47 4.60 2.81; Si -4.92 -0.25 5.31; Si -4.00 2.82 5.33; Si 2.68 -4.13 5.31; Si 2.24 4.39 5.31; Al -2.89 0.01 -6.76; Al 1.46 2.50 -6.76; Al 1.44 -2.51 -6.76; Al -1.46 -2.50 -6.77; Al 2.90 -0.02 -6.77; Al -1.43 2.52 -6.77; Al 4.33 -4.16 -4.39; Al 5.79 -1.67 -4.39; C 5.78 -3.34 3.44; Al -5.77 4.99 0.35; Al -7.22 2.52 0.35; C -2.66 4.09 5.93; C -4.45 -2.04 5.92; C 0.46 4.88 5.92; C 4.00 -2.83 5.92; Sc -5.78 3.34 -4.35; Si -1.32 -1.28 7.83; Si -0.44 1.79 7.83; Si 1.77 -0.51 7.83; C -7.11 2.05 3.44; Al -0.01 -5.01 -6.75; Al -4.33 2.52 -6.75; Al 4.33 -2.50 -6.76; Al 4.35 2.49 -6.75; C 0.00 0.00 8.46; Si 5.78 -3.34 5.33; Al -7.23 4.18 -1.98; Si -3.56 1.01 7.82; Si 0.91 -3.59 7.82; Si 2.66 2.58 7.82; C -6.23 5.14 3.44; Si -7.53 3.84 2.81; Sc 2.90 -4.99 -6.79; Sc 5.79 -0.01 -6.79; C -5.78 3.34 5.94; C -6.68 0.26 5.93; C -3.09 -0.78 8.42; C 0.87 3.07 8.42; C 2.23 -2.29 8.42; C -0.86 -3.08 8.43; C -2.23 2.29 8.43; C 3.10 0.79 8.43; Si -7.12 2.06 5.33; Si -4.44 -2.05 7.81; Si 0.45 4.88 7.81; Si 4.01 -2.82 7.81; Si -2.67 4.11 7.83; Al 0.03 1.71 -9.10; Al -1.49 -0.83 -9.10; Al 1.47 -0.88 -9.10; Al 7.22 -4.18 -4.39; Si -6.21 5.14 5.33; Sc -2.84 1.75 -9.16; Sc 2.94 1.59 -9.16; Sc -0.09 -3.33 -9.16; C -3.99 -3.86 8.40; C -1.34 5.39 8.40; C -5.33 1.54 8.45; Al 2.86 -3.33 -9.17; Al 4.36 -0.88 -9.16; Al 5.78 -5.01 -6.76; Al 7.23 -2.50 -6.76; Si -6.67 0.26 7.83; Si -5.78 3.34 7.84; Si 0.00 0.00 10.36; C -6.22 -1.53 8.40; C -4.45 4.62 8.45; Si -3.10 -0.80 10.32; Si 2.25 -2.29 10.32; Si 0.86 3.09 10.32; Si -0.92 -3.09 10.32; Si -2.21 2.35 10.32; Si 3.15 0.75 10.32; Al 1.42 -5.79 -9.10; Al 5.83 1.67 -9.10; C -1.77 0.47 11.01; C 0.48 -1.77 11.01; C 1.30 1.30 11.01; Sc 5.78 -3.34 -9.13; C -7.99 5.66 5.93; Al -1.26 0.94 -11.41; Al -0.18 -1.56 -11.41; Al 1.44 0.63 -11.41; C -2.67 -2.61 10.89; C -0.92 3.62 10.89; C 3.60 -1.01 10.89; Al 4.37 -5.80 -9.16; Al 7.25 -0.81 -9.17; Si -5.30 1.53 10.35; Si -1.33 5.43 10.31; C -4.83 -0.28 10.89; Sc -2.88 -1.58 -11.50; Sc 0.07 3.29 -11.50; Sc 2.81 -1.70 -11.50; C -7.55 3.85 8.45; C -3.98 2.87 11.01; Sc 8.66 -5.01 -6.79; Si -6.18 -1.56 10.31; Si -4.45 4.66 10.35; Al -4.11 1.01 -11.53; Al 1.19 -4.06 -11.53; Al 2.93 3.06 -11.53; Al 4.60 0.68 -11.50; Si -8.00 5.65 7.83; C 5.78 -3.34 10.83; C -3.12 5.97 10.89; Al 4.30 -4.01 -11.51; Al 8.62 -3.33 -9.16; Al 5.94 -1.71 -11.51; Al 7.23 -5.87 -9.17; Sc -5.78 3.34 -11.39; C -7.08 2.01 11.01; Si -7.58 3.83 10.35; Al 2.89 -6.37 -11.50; C -6.27 5.13 11.01; Al 7.11 -4.28 -11.51; Al 10.09 -5.88 -9.10; C -9.38 4.32 10.89; Si -9.81 6.14 10.31; Al 9.86 -4.32 -11.50"}, "run_times": ["relaxations with the learned potential PET-MAD, which propose the guest's sites, 3 runs (108 to 200 atoms): 79 to 268 s each on 16 vCPUs (AMD EPYC).", "r²SCAN relaxation, 8 runs (108 to 200 atoms): 45 to 208 s each on 8 vCPUs (AMD EPYC, AMD EPYC 9755, Intel Xeon).", "r²SCAN single point, with a search for lower electronic states, in the DFT code, 2 runs (108 atoms): 245 to 291 s each on 8 vCPUs (AMD EPYC, AMD EPYC 9755).", "PBEsol stresses of the perfect crystal, for its lattice, in the DFT code (4 atoms): 5 s on 16 vCPUs (AMD EPYC).", "PBEsol single point, with a search for lower electronic states, in the DFT code, 2 runs (108 atoms): 90 to 123 s each on 8 vCPUs (AMD EPYC, AMD EPYC 9755).", "RPBE stresses of the perfect crystal, for its lattice, in the DFT code (4 atoms): 5 s on 16 vCPUs (AMD EPYC).", "RPBE single point, with a search for lower electronic states, in the DFT code, 2 runs (108 atoms): 108 to 161 s each on 8 vCPUs (AMD EPYC, Intel Xeon 6975P-C).", "r²SCAN single point, with a search for lower electronic states, in the DFT code, 3 runs (200 atoms): 25 to 62 s each on one H200.", "r²SCAN single point, with a search for lower electronic states, in the DFT code, 10 runs (200 atoms): 31 to 65 s each on one H100.", "PBEsol single point, with a search for lower electronic states, in the DFT code, 3 runs (200 atoms): 24 to 37 s each on one H100.", "PBEsol single point, with a search for lower electronic states, in the DFT code, 2 runs (200 atoms): 20 s each on one H200.", "RPBE single point, with a search for lower electronic states, in the DFT code, 3 runs (200 atoms): 24 to 49 s each on one H100.", "RPBE single point, with a search for lower electronic states, in the DFT code, 2 runs (200 atoms): 20 to 24 s each on one H200.", "r²SCAN relaxation, in which at least one calculation stopped for want of memory, 10 runs: 298 to 1,084 s each on 8 vCPUs (AMD EPYC, AMD EPYC 9755, Intel Xeon 6975P-C, Intel Xeon Platinum 8488C).", "r²SCAN relaxation, 2 runs (200 atoms): 13 to 16 s each on one H200.", "r²SCAN relaxation, 8 runs (200 atoms): 16 to 64 s each on one H100."]}